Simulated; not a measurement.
{"formula": "SrFe2Sn2", "space_group": "Pmmn", "property": "Bader charges", "method": {"name": "r²SCAN, with Bader's analysis of the density", "program": "our DFT code", "known_error": "In our tests on over 100 crystals, our DFT code's and VASP's mean charges of an element differed by 0.01 e in the median, and by about 0.3 e at most, in perchlorates, where our DFT code's match a calculation with all the electrons."}, "notes": ["A Bader charge is not an oxidation state: in a salt it's usually smaller, and in an alloy it also counts how the atoms share the space.", "Our own script averages the atoms' charges, and gives any maximum of the density on a bond between two like atoms of a non-metal or metalloid to those atoms.", "Electrons between the atoms, as in an electride, count as an atom's unless the density has a maximum there.", "The values leave out spin–orbit coupling.", "The remaining notes are on the crystal's structure and ground state.", "r²SCAN puts the magnetic metals Cr, Fe and Co too low in energy beside many of their compounds, so one that has been made can seem unstable, most of all where that element is among its competing phases.", "r²SCAN can give a metal moments that are too large, or that the real one lacks, and can choose the wrong order."], "structure": {"origin_choice": 2, "cell": {"a": 4.309, "b": 11.799, "c": 4.533}, "sites": [["Sr", "2a", 0.25, 0.25, 0.2048], ["Fe", "4e", 0.25, 0.0018, 0.823], ["Sn", "4e", 0.25, 0.6206, 0.3161]], "relaxed_in": "r²SCAN", "starting_structure": "a guess, made by putting other elements into a known structure and scaling its cell"}, "values": {"mean_charges_e": {"Sr": 1.38, "Fe": 0.04, "Sn": -0.73}, "mean_basin_volumes_Å3": {"Sr": 19.7, "Fe": 17.1, "Sn": 30.7}}, "ground_state": {"method": "r²SCAN", "program": "our DFT code", "energy_above_hull_meV_per_atom": 254, "magnetic_order": "antiferromagnetic"}, "notes_on_the_results": {"notes": ["The remaining notes are on the crystal's structure and ground state.", "The crystal's relaxation began in space group I4/mmm with 5 atoms in the primitive cell, and didn't keep that symmetry."]}, "run_times": {"this_property": ["Our DFT code, r²SCAN single point with Bader charges (20 atoms, 192 k-points, spin-polarised): 68 s on 16 vCPUs (AMD EPYC)."]}}